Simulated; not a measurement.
{"formula": "CdInSbTe", "space_group": "R3m", "property": "point defect", "of": {"defect": "C on Sb's site"}, "method": {"name": "r²SCAN+rVV10 supercell at one k-point, searched from several starting structures in PBEsol, corrected for its size, and set against HSE06's band edges", "program": "VASP 6.6.1, with our DFT code for the band edges and the permittivity, and pydefect 0.10.1 for the correction", "known_error": "Twenty-four acceptors' levels were 0.26 eV from measured ones on average, and mostly too deep; formation energies were 0.5 eV off for Schottky and Frenkel pairs, nearly all in halides, and a like calculation of neutral oxygen vacancies was 0.8 eV off."}, "notes": ["Only the nearest neighbours are listed, so longer bonds may be left out.", "The remaining notes are on the crystal's structure and ground state.", "The ground state's two gaps alone don't show whether spin–orbit coupling has inverted the bands.", "Without spin–orbit coupling, a narrow gap in r²SCAN+rVV10 of a compound of Sb, Te, Hg or Tl can be too wide as well as too narrow.", "With spin–orbit coupling a gap in r²SCAN+rVV10 is usually too narrow, unless the bands are inverted, so it needn't be nearer the real one than the gap without."], "caution": "Some of these results are doubtful; see the notes after them.", "structure": {"cell": {"a": 4.605, "c": 22.666}, "sites": [["Cd", "3a", 0, 0, 0], ["In", "3a", 0, 0, 0.4961], ["Sb", "3a", 0, 0, 0.123], ["Te", "3a", 0, 0, 0.6217]], "relaxed_in": "r²SCAN+rVV10", "starting_structure": "a calculated one, made by putting other elements into a structure from the Materials Project or the Crystallography Open Database and relaxing it with the learned potential PET-OMat"}, "values": {"host_band_gap_eV": 0.81, "stable_charges": [0, -1], "transition_levels": [{"charges": "0/-1", "above_valence_band_eV": 0.03, "below_conduction_band_eV": 0.78, "kind": "shallow acceptor"}], "formation_energy_with_fermi_level_at_valence_band_top_eV": {"0": 3.35, "-1": 3.38}, "formation_energy_with_fermi_level_in_mid_gap_eV": 2.97, "growth_for_these_energies": {"favours_the_defect": "most", "chemical_potentials_from_elements_at_0_K_eV": {"C": 0.0, "Sb": -0.4}, "in_equilibrium_with": ["the phases into which the crystal would decompose, in its place", "elemental C", "elemental In", "solid InSb from the Materials Project"]}}, "ground_state": {"method": "r²SCAN+rVV10", "program": "our DFT code", "energy_above_hull_meV_per_atom": 17, "magnetic_order": "none"}, "notes_on_the_results": {"notes": ["Charges from +1 to −1 were calculated, in a supercell of 48 atoms whose images lie 12.2 Å apart. There, at one mean-value k-point, away from Γ, VASP relaxed eight defect structures with PBEsol, and then, with r²SCAN+rVV10, the best at each charge that the defect held. A relaxation stops, often at its first step in the second functional, once it is predicted to gain under 4 meV more in the first or 8 meV in the second, and that gain is counted. One that runs out of steps may have up to 50 meV left. The size correction (after Kumagai and Oba) uses a static permittivity of 13.3 to 13.8 by axis. Across a direct gap of only 0.54 eV that permittivity may be too large, and so the correction too small.", "Aligned by the mean electrostatic potential, HSE06's valence-band top lies 0.15 eV below r²SCAN+rVV10's, and its conduction-band bottom 0.14 eV above r²SCAN+rVV10's, whose gap is 0.52 eV with the supercell's settings. These values leave out spin–orbit coupling, which narrows the ground state's gap by 0.23 eV. Unless it is said below, a deep level stays put while those edges move, so its depth changes by that edge's shift.", "The level (0/−1) is shallow: no deeper state of its hole was found by a search that began in PBEsol, and a hydrogen-like model with a calculated band mass of 0.44 free-electron masses binds it by roughly 0.032 eV.", "At a charge of −1, it has 3 In at 2.25 Å and 1 Cd at 2.25 Å, where Sb had 1 Cd at 2.79 Å and 3 In at 2.81 Å.", "These energies put the crystal 17 meV per atom above its competing phases of other formulas, which is within the functional's error, so it is taken as level with them, which narrows the chemical potentials' range or fixes them."]}, "run_times": {"this_property": ["Our DFT code, r²SCAN single point, 2 runs (4 atoms): 4 s (64 k-points) and 8 s (256 k-points) on 4 vCPUs (Intel Xeon 6975P-C).", "Our DFT code, r²SCAN single point with band energies, 3 runs (4 atoms, 196 k-points): from 5 s (bands at 3 k-points) to 24 s (bands at 98 k-points) on 4 vCPUs, summing to 34 s.", "Our DFT code, HSE06 single point (4 atoms, 108 k-points): 27 s on 16 vCPUs (AMD EPYC).", "Our DFT code, r²SCAN DFPT Γ-point phonons, permittivity and Born charges with their ground state (4 atoms, 256 k-points, further k-points of its own for the field's response): 2.1 min on 4 vCPUs (Intel Xeon 6975P-C).", "pydefect, finite-size charge corrections, 7 runs: 2 to 3 s each on 4 vCPUs (AMD EPYC), summing to 15 s.", "Its runs, timed or not, include those on the perfect crystal, and any on an element, but not those behind its hull of competing phases."]}}